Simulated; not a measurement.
{"formula": "YZrFe10", "space_group": "Pmmm", "property": "plasma frequency and Fermi velocity", "method": {"name": "r²SCAN", "program": "The DFT code and BoltzTraP2 26.3.1", "known_error": "In our tests on 28 metals, its plasma frequencies missed the measured ones by 13% in the median and were mostly too high, most of all in the magnets Fe and FeSn, at 1.7 and 2.6 times the measured."}, "notes": ["BoltzTraP2 interpolated the bands from 1368 irreducible k-points. The sums over the Fermi surface are at 300 K, without spin–orbit coupling. The plasma frequency is Drude's, unscreened. All electrons are taken to have one mean free path λ, which isn't calculated. Correlations that make electrons heavier are left out.", "These are the figures of the magnetic order that is given, and can change much with that order.", "The remaining notes are on the crystal's structure and ground state.", "r²SCAN puts the magnetic metals Cr, Fe and Co too low in energy beside many of their compounds, so one that has been made can seem unstable, most of all where that element is among its competing phases.", "r²SCAN can give a metal moments that are too large, or that the real one lacks, and can choose the wrong order."], "values": {"plasma_frequency_eV": 3.89, "rms_fermi_velocity_1e5_m_per_s": 3.85, "resistivity_times_mean_free_path_1e-16_ohm_m2": 15.2, "lowest_plasma_frequency_eV": 3.51, "highest_plasma_frequency_eV": 4.25, "resistivity_times_mean_free_path_along_best_axis_1e-16_ohm_m2": 12.4, "resistivity_times_mean_free_path_along_worst_axis_1e-16_ohm_m2": 19.2, "spin_polarisation_of_current_percent": 47}, "structure": {"cell": {"a": 3.971, "b": 4.994, "c": 8.711}, "sites": [["Y", "1a", 0, 0, 0], ["Zr", "1g", 0, 0.5, 0.5], ["Fe", "1d", 0.5, 0, 0.5], ["Fe", "1f", 0.5, 0.5, 0], ["Fe", "2q", 0, 0, 0.3382], ["Fe", "2r", 0, 0.5, 0.1756], ["Fe", "4v", 0.5, 0.2522, 0.2557]], "relaxed_in": "r²SCAN", "starting_structure": "a calculated one, made by putting other elements into a structure from the Materials Project or the Crystallography Open Database and relaxing it with the learned potential PET-OMat"}, "ground_state": {"method": "r²SCAN", "program": "dft", "energy_above_hull_meV_per_atom": 59, "magnetic_order": "ferrimagnetic"}, "notes_on_the_results": {"notes": ["The plasma frequency is 4.25 eV along a, 3.87 along b and 3.51 along c, with a root mean square of 3.89.", "The resistivity times λ is 12.4 × 10⁻¹⁶ Ω m² along a, 15.4 along b and 19.2 along c, with a harmonic mean of 15.2.", "The mean plasma frequency is 3.33 eV for the majority spin and 2.00 eV for the minority spin, which add in squares. In these sums the two spins have 0.15 and 0.41 states per eV and atom, with root-mean-square velocities of 6.31 and 2.33 × 10⁵ m/s. With one relaxation time, the current's spin polarisation is 47%, in favour of the majority spin."]}, "run_times": {"this_property": ["r²SCAN single point with band energies, 11 runs (12 atoms, 504 k-points, spin-polarised): from 18 s (bands at 266 k-points) to 58 s (bands at 320 k-points) on 16 vCPUs, summing to 7.1 min.", "BoltzTraP2, band interpolation and Boltzmann transport, 4 runs (12 atoms): from 10 s (18 bands, 90 irreducible k-points) to 20 s (18 bands, 1,368 irreducible k-points) on 4 vCPUs (AMD EPYC), summing to 58 s.", "Together these used 2.0 vCPU-hours."]}}